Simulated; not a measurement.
{"formula": "V3IrPt2", "space_group": "Imma", "property": "magnetic ground state among collinear orders", "method": {"name": "r²SCAN", "program": "dft", "known_error": "On metals of V to Ni other than oxides and halides in our tests, it told rightly whether a magnet has a net moment or is an antiferromagnet in 82 of 96, made strong magnets' net moments 14% too large on average, and gave moments to 13 of 22 that have no magnetic order. Its competing phases and elements may have used any of our builds. Put on one zero, their energies agreed within 0.13 meV per atom in nine of ten, but about one magnetic run in fifty ended in another state."}, "notes": ["The moments are spins alone, and a site's is that within a sphere whose radius is about 0.4 of its atom's shortest bond.", "A label such as V1 counts that element's sites, in the structure's order.", "The values with spin–orbit coupling rest on a further run, with no atom moved and the spins started along c. All the others leave it out.", "Moments that are too large can reverse the polarisation's sign, as they do in iron.", "In our tests r²SCAN made most magnetic metals' net moments too large, a few by over half. A weak moment can be several times too large, and even a large one may not be real."], "caution": "Some of these results are doubtful; see the notes after them.", "structure": {"cell": {"a": 3.843, "b": 7.59, "c": 11.521}, "sites": [["V", "4a", 0, 0, 0], ["V", "8h", 0, 0.0075, 0.3314], ["Ir", "4e", 0, 0.25, 0.1657], ["Pt", "4e", 0, 0.25, 0.5021], ["Pt", "4e", 0, 0.25, 0.8322]], "relaxed_in": "r²SCAN", "starting_structure": "a calculated one from the Alexandria database"}, "values": {"magnetic_order": "ferrimagnetic", "kind_of_order_is_decided_in_this_method": false, "net_moment_μB_per_formula_unit": 0.12, "magnetisation_T": 0.016, "site_moments_μB": {"V1": -1.2, "V2": 0.67}, "spin_polarisation_at_fermi_level_percent": -4, "with_spin_orbit": {"sizes_of_spin_moments_μB": {"V": {"from": 0.65, "to": 1.17}}, "net_spin_moment_μB_per_formula_unit": 0.12}, "without_it_on_the_same_k_points": {"sizes_of_spin_moments_μB": {"V": {"from": 0.67, "to": 1.19}}, "net_spin_moment_μB_per_formula_unit": 0.13}, "list_of_orders": [{"order": "the ground state's order (spins opposed in none of the V2–V2 pairs at 2.69 Å, all of the V1–V2 pairs at 2.73 Å and none of the V2–V2 pairs at 3.68 Å)", "energy_meV_per_magnetic_atom": 0}, {"order": "spins opposed in all of the V2–V2 pairs at 2.69 Å, all of the V1–V2 pairs at 2.73 Å and none of the V2–V2 pairs at 3.68 Å", "energy_meV_per_magnetic_atom": 1.5}, {"order": "spins opposed in none of the V2–V2 pairs at 2.69 Å, all of the V1–V2 pairs at 2.73 Å and all of the V2–V2 pairs at 3.68 Å", "energy_meV_per_magnetic_atom": 8.1}]}, "ground_state": {"method": "r²SCAN", "program": "dft", "energy_above_hull_meV_per_atom": 32}, "notes_on_the_results": {"notes": ["Another order lies about as low in the rougher runs, and the net moment is small, so the kind of order isn't decided.", "By their coarse meshes of k-points, the list's energies can be several meV off.", "The polarisation is averaged over about 0.1 eV, and is negative since it favours the minority spin.", "Spins are parallel out to 2.69 Å, and opposed in all of the V1–V2 pairs at 2.73 Å and in none of the V2–V2 pairs at 3.68 Å.", "This is the lowest state found from 23 collinear starts. The list's distances and energies, per V, are from rougher runs with fewer k-points, on the structure relaxed from parallel spins. Some spins of a parallel start turned over by themselves, so there is no relaxed parallel state to compare with. The list leaves out further states, from +11.9 up."]}}